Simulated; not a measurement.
{"formula": "CaAg7Al5", "space_group": "Imm2", "property": "plasma frequency and Fermi velocity", "method": {"name": "r²SCAN", "program": "The DFT code and BoltzTraP2 26.3.1", "known_error": "In our tests on 28 metals, its plasma frequencies missed the measured ones by 13% in the median and were mostly too high, most of all in the magnets Fe and FeSn, at 1.7 and 2.6 times the measured."}, "notes": ["BoltzTraP2 interpolated the bands from 1220 irreducible k-points. The sums over the Fermi surface are at 300 K, without spin–orbit coupling. The plasma frequency is Drude's, unscreened. All electrons are taken to have one mean free path λ, which isn't calculated. Correlations that make electrons heavier are left out."], "structure": {"cell": {"a": 5.381, "b": 9.288, "c": 9.173}, "sites": [["Ca", "2a", 0, 0, 0], ["Ag", "2a", 0, 0, 0.3355], ["Ag", "2a", 0, 0, 0.6535], ["Ag", "2b", 0, 0.5, 0.2788], ["Ag", "4d", 0, 0.2911, 0.5083], ["Ag", "4d", 0, 0.344, 0.9989], ["Al", "2b", 0, 0.5, 0.7272], ["Al", "8e", 0.249, 0.2537, 0.255]], "relaxed_in": "r²SCAN", "starting_structure": "a calculated one from the Alexandria database"}, "values": {"plasma_frequency_eV": 4.32, "rms_fermi_velocity_1e5_m_per_s": 6.63, "resistivity_times_mean_free_path_1e-16_ohm_m2": 18.9, "lowest_plasma_frequency_eV": 3.64, "highest_plasma_frequency_eV": 4.7, "resistivity_times_mean_free_path_along_best_axis_1e-16_ohm_m2": 16.5, "resistivity_times_mean_free_path_along_worst_axis_1e-16_ohm_m2": 24.9}, "ground_state": {"method": "r²SCAN", "program": "dft", "energy_above_hull_meV_per_atom": 1, "magnetic_order": "none"}, "notes_on_the_results": {"notes": ["The plasma frequency is 4.70 eV along a, 4.55 along b and 3.64 along c, with a root mean square of 4.32. On their own k-mesh, these sums have 0.29 states per eV and atom at the Fermi level.", "The resistivity times λ is 16.5 × 10⁻¹⁶ Ω m² along a, 17.3 along b and 24.9 along c, with a harmonic mean of 18.9."]}, "run_times": {"this_property": ["r²SCAN single point with band energies, 8 runs (13 atoms, 180 k-points): from 18 s (bands at 59 k-points) to 55 s (bands at 390 k-points) on 16 vCPUs, summing to 4.9 min.", "BoltzTraP2, band interpolation and Boltzmann transport, 4 runs (13 atoms, 6 bands): from 5 s (59 irreducible k-points) to 11 s (1,220 irreducible k-points) on 4 vCPUs (AMD EPYC), summing to 31 s.", "Together these used 81 vCPU-minutes."]}}